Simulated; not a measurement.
{"formula": "La2Rh4PtGe3", "space_group": "P-4m2", "property": "plasma frequency and Fermi velocity", "method": {"name": "r²SCAN", "program": "The DFT code and BoltzTraP2 26.3.1", "known_error": "In our tests on 28 metals, its plasma frequencies missed the measured ones by 13% in the median and were mostly too high, most of all in the magnets Fe and FeSn, at 1.7 and 2.6 times the measured."}, "notes": ["BoltzTraP2 interpolated the bands from 276 irreducible k-points. The sums over the Fermi surface are at 300 K, without spin–orbit coupling. The plasma frequency is Drude's, unscreened. All electrons are taken to have one mean free path λ, which isn't calculated. Correlations that make electrons heavier are left out."], "values": {"plasma_frequency_eV": 3.19, "rms_fermi_velocity_1e5_m_per_s": 3.61, "resistivity_times_mean_free_path_1e-16_ohm_m2": 18.4, "lowest_plasma_frequency_eV": 1.68, "highest_plasma_frequency_eV": 3.73, "resistivity_times_mean_free_path_along_best_axis_1e-16_ohm_m2": 13.9, "resistivity_times_mean_free_path_along_worst_axis_1e-16_ohm_m2": 54.0}, "structure": {"cell": {"a": 4.233, "c": 10.458}, "sites": [["La", "2g", 0, 0.5, 0.2579], ["Rh", "1a", 0, 0, 0], ["Rh", "1b", 0.5, 0.5, 0], ["Rh", "2g", 0, 0.5, 0.6463], ["Pt", "1c", 0.5, 0.5, 0.5], ["Ge", "1d", 0, 0, 0.5], ["Ge", "2g", 0, 0.5, 0.8779]], "relaxed_in": "r²SCAN", "starting_structure": "a calculated one from the Alexandria database"}, "ground_state": {"method": "r²SCAN", "program": "dft", "energy_above_hull_meV_per_atom": 102, "magnetic_order": "none"}, "notes_on_the_results": {"notes": ["The plasma frequency is 3.73 eV in the ab plane and 1.68 along c, with a root mean square of 3.19. On their own k-mesh, these sums have 0.56 states per eV and atom at the Fermi level.", "The resistivity times λ is 13.9 × 10⁻¹⁶ Ω m² in the ab plane and 54.0 along c, with a harmonic mean of 18.4."]}, "run_times": {"this_property": ["r²SCAN single point with band energies (10 atoms, 256 k-points, bands at 50 k-points): 46 s on 4 vCPUs (Intel Xeon).", "r²SCAN single point with band energies, 4 runs (10 atoms, 256 k-points): from 17 s (bands at 126 k-points) to 53 s (bands at 276 k-points) on 16 vCPUs, summing to 2.2 min.", "BoltzTraP2, band interpolation and Boltzmann transport, 3 runs (10 atoms, 9 bands): from 3 s (50 irreducible k-points) to 6 s (276 irreducible k-points) on 4 vCPUs, summing to 12 s.", "Together these used 39 vCPU-minutes."]}}